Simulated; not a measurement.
{"formula": "Ag2AlBS4", "space_group": "I-4", "property": "point defect", "of": {"defect": "Ag vacancy", "site": ["Ag", "2c", 0, 0.5, 0.25]}, "method": {"name": "r²SCAN supercell at one k-point, searched from several starting structures in PBEsol, corrected for its size, and set against HSE06's band edges", "program": "VASP 6.6.1, with our DFT code for the band edges and the permittivity, and pydefect 0.10.1 for the correction"}, "notes": ["The remaining notes are on the crystal's structure and ground state.", "r²SCAN puts Cu's and Ag's filled d levels too high, so such a compound's gap is typically 0.6 to 1.1 eV too narrow, and can close."], "caution": "Some of these results are doubtful; see the notes after them.", "structure": {"cell": {"a": 5.59, "c": 9.546}, "sites": [["Ag", "2a", 0, 0, 0], ["Ag", "2c", 0, 0.5, 0.25], ["Al", "2b", 0, 0, 0.5], ["B", "2d", 0, 0.5, 0.75], ["S", "8g", 0.1821, 0.2784, 0.6353]], "relaxed_in": "r²SCAN", "starting_structure": "a calculated one from the Alexandria database"}, "values": {"host_band_gap_eV": 3.23, "stable_charges": [0, -1], "transition_levels": [{"charges": "0/-1", "above_valence_band_eV": 0.18, "below_conduction_band_eV": 3.05, "kind": "shallow acceptor"}], "formation_energy_with_fermi_level_at_valence_band_top_eV": {"0": 1.26, "-1": 1.44}, "formation_energy_with_fermi_level_in_mid_gap_eV": -0.18, "growth_for_these_energies": {"favours_the_defect": "most", "chemical_potentials_from_elements_at_0_K_eV": {"Ag": -0.11}, "in_equilibrium_with": ["the phases into which the crystal would decompose, in its place", "solid AgBS₂ (structure by analogy)", "solid BS₂"]}, "opposite_growth": {"chemical_potentials_from_elements_at_0_K_eV": {"Ag": 0.0}, "in_equilibrium_with": ["the phases into which the crystal would decompose, in its place", "elemental Ag"], "adds_to_formation_energy_eV": 0.11}}, "ground_state": {"method": "r²SCAN", "program": "our DFT code", "energy_above_hull_meV_per_atom": 28, "magnetic_order": "none"}, "notes_on_the_results": {"notes": ["Charges from +1 to −1 were calculated, in a supercell of 48 atoms whose images lie 10.0 Å apart. There, at one mean-value k-point, away from Γ, VASP relaxed seven defect structures with PBEsol, and then, with r²SCAN, the best at each charge that the defect held. A relaxation stops, often at its first step in the second functional, once it is predicted to gain under 4 meV more in the first or 8 meV in the second, and that gain is counted. One that runs out of steps may have up to 50 meV left. The size correction (after Kumagai and Oba) uses a static permittivity of 8.0 to 8.7 by axis. Of two sites it is on the one that is lowest at a charge of −1, by 0.14 eV in PBEsol. Its other charges were started only there, and on another site its levels may differ.", "Aligned by the mean electrostatic potential, HSE06's valence-band top lies 0.53 eV below r²SCAN's, and its conduction-band bottom 0.16 eV above r²SCAN's, whose gap is 2.54 eV with the supercell's settings. Unless it is said below, a deep level stays put while those edges move, so its depth changes by that edge's shift.", "The level (0/−1) is shallow: no deeper state of its hole was found by a search that began in PBEsol, and a hydrogen-like model with a calculated band mass of 0.96 free-electron masses binds it by roughly 0.18 eV.", "At a charge of −1, its 4 nearest S (at first 2.60 Å away) move about 0.1 Å inwards.", "These energies put the crystal 28 meV per atom above its competing phases of other formulas, which is within the functional's error, so it is taken as level with them, which narrows the chemical potentials' range or fixes them.", "With the Fermi level less than 1.79 eV below the conduction-band bottom its energy is below zero, so it would form until it had pushed the Fermi level back.", "HSE06 often makes so wide a gap too narrow, by a few tenths of an eV or, in the widest, by over 2 eV, so levels may lie further from one edge or both than is given, and one just inside the true gap may be missed. The edges' error also passes into the formation energies of charged states, and of those with a shallow or localised carrier."], "on_the_method": {"known_error": "This sort of defect wasn't checked systematically, but donors' levels deeper than 0.1 eV were 0.4 eV from measured ones on average, and anion vacancies' 0.6 eV; formation energies were 0.5 eV off for Schottky and Frenkel pairs, nearly all in halides, and a like calculation of neutral oxygen vacancies was 0.8 eV off."}}, "run_times": {"this_property": ["Our DFT code, r²SCAN single point (8 atoms, 4×4×4 k-mesh): 12 s on 4 vCPUs (AMD EPYC 7R43).", "Our DFT code, HSE06 single point with band energies (8 atoms, 4×4×4 k-mesh, bands at 1 k-point): 19 s on 16 vCPUs (Intel Xeon).", "Our DFT code, r²SCAN single point with band energies (8 atoms, 128 k-points, bands at 4 k-points): 8 s on 4 vCPUs (Intel Xeon Platinum 8488C).", "Our DFT code, r²SCAN DFPT Γ-point phonons, permittivity and Born charges with their ground state (8 atoms, 5×5×5 k-mesh, further k-points of its own for the field's response): 19 s on 16 vCPUs (AMD EPYC).", "pydefect, finite-size charge corrections, 6 runs: 2 to 3 s each on 4 vCPUs (AMD EPYC), summing to 15 s.", "Its runs, timed or not, include those on the perfect crystal, and any on an element, but not those behind its hull of competing phases."]}}